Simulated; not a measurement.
{"formula": "Cr2MnSnN", "space_group": "P4/mmm", "property": "optical response and colour of a metal", "method": {"name": "r²SCAN", "program": "dft", "known_error": "In our tests on 21 metals, its reflectance near 633 nm missed the measured one by 4 percentage points in the median, but by 19 to 28 in copper, TiN and AuAl₂, and in an earlier test by 38 in VN."}, "notes": ["The spectrum is that of independent particles, without local fields or spin–orbit coupling. The free electrons' damping isn't calculated, but taken as 0.1 eV. The transitions between bands are smeared by 0.1 eV, and their lifetimes, which would smooth peaks and dips, are left out.", "A reflectance is a flat surface's at normal incidence, and the colour is that of its mirror reflection in daylight. They and ε are means over polarisations. The film is free-standing and has that mean ε, and the sunlight is AM1.5G. The sphere is far smaller than the wavelength, and a value for a range is a mean over photon energy.", "These are the figures of the magnetic order that is given, and can change much with that order. The plasma energy and colour can be far off if the moments are false. Its magnetic order, with its orbitals, has less symmetry than the structure, and so adds to any difference between polarisations. Domains, or warmth, would average that part out.", "The lowest plasmon is taken as the first energy at which ε₁ rises through zero with an ε₂ under 2, or under 5 if that zero is sharp. The strongest peak of energy loss can lie far higher. Over 8 eV ε₁ often grazes zero, so the plasmon can be many eV wide, and another zero could have counted. Its energy hasn't been tested against measurement.", "The remaining notes are on the crystal's structure and ground state.", "r²SCAN can give a metal moments that are too large, or that the real one lacks, and can choose the wrong order.", "r²SCAN's large moments on Cr made several metals' volumes over 5% too large in our tests.", "r²SCAN puts the magnetic metals Cr, Fe and Co too low in energy beside many of their compounds, so this crystal's energy above the hull may be too high."], "caution": "The crystal's structure or ground state is in some doubt; see the notes after the results.", "values": {"unscreened_plasma_energy_of_free_electrons_eV": 2.3, "polarisation_of_plasmon_and_onset": "none, as they are those of the mean ε", "lowest_plasmon_eV": 14.87, "interband_onset_eV": null, "reflectance_percent": {"450 nm": 43, "550 nm": 47, "633 nm": 52, "650 nm": 52}, "permittivity_at_633_nm": {"ε1": -0.17, "ε2": 18}, "interband_ε2": {"0.5 eV": 65, "0.75 eV": 45, "1 eV": 37, "1.25 eV": 30, "1.5 eV": 24, "2 eV": 17, "3 eV": 12, "5 eV": 7.8}, "plasmonic_quality_−ε1/ε2_at_633_nm": 0.01, "colour_CIELAB": {"L*": 75, "a*": 2, "b*": 5, "C*": 5}, "sunlight_absorbed_by_an_opaque_piece_percent": 46, "daylight_through_a_10_nm_film_percent": 30, "width_of_hyperbolic_range_eV": null, "absorption_of_a_small_sphere_in_water_um2_per_um3": {"400 to 700 nm": 17, "700 to 1350 nm": 5.5}, "mean_interband_ε2_from_800_to_2500_nm": 38}, "structure": {"cell": {"a": 4.135, "c": 4.065}, "sites": [["Cr", "2e", 0, 0.5, 0.5], ["Mn", "1a", 0, 0, 0], ["Sn", "1c", 0.5, 0.5, 0], ["N", "1b", 0, 0, 0.5]], "relaxed_in": "r²SCAN", "starting_structure": "a calculated one from the Alexandria database"}, "ground_state": {"method": "r²SCAN", "program": "dft", "energy_above_hull_meV_per_atom": 84, "magnetic_order": "antiferromagnetic"}, "notes_on_the_results": {"notes": ["The free electrons' plasma energy is 2.30 eV (2.2 across c and 2.4 along c). The mean ε₁ first rises through zero at 0.33 eV, but with an ε₂ of 88 that is too damped to count as a plasmon. The lowest zero that is sharp, or has little loss, is the plasmon at 14.87 eV.", "The mean ε₂ of the transitions between bands is already over 1 at 0.3 eV, the lowest energy that is looked at, so no onset is given. A clear window, in which it stays under 1 just above the plasmon, is looked for only where the plasmon lies under 5 eV.", "At 633 nm, by axis, ε is 0.14 + 18i across c and −0.78 + 17i along c.", "The absorption of a small sphere of it in water has no strong, clear peak between 0.5 and 5 eV, but rises to 60 μm² per μm³ by 5 eV. The sphere's plasmon needs ε₁ near −3.5 and a small ε₂.", "From 0.46 eV to 2.24 eV, ε₁ is negative for one polarisation and positive for another, and that is the widest of several such stretches. But to count as hyperbolic it has to be larger in size than ε₂ in both, and no such range is 0.05 eV wide. Within that stretch it comes nearest at 0.84 eV, where ε is 9.4 + 39i across c and −15 + 36i along c.", "The order of its spins splits polarisations that the structure makes alike, so its contrast between polarisations and any hyperbolic range may owe something to that order, and aren't given as values.", "The remaining notes are on the crystal's structure and ground state.", "In its magnetic order, a distortion strains the crystal by up to 0.5% and shifts atoms by up to 0.10 Å, which is averaged out in the structure that is given."]}, "run_times": {"this_property": ["r²SCAN single point with independent-particle optics (10 atoms, 648 k-points, 324-point k-mesh for the optics, 137 bands, k·p interpolation between the k-points, spin-polarised): 2.2 min on 16 vCPUs (Intel Xeon)."]}}